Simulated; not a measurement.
{"formula": "Ni2Au2In", "space_group": "P4/mbm", "property": "optical response and colour of a metal", "method": {"name": "r²SCAN", "program": "dft", "known_error": "In our tests on 21 metals, its reflectance near 633 nm missed the measured one by 4 percentage points in the median, but by 19 to 28 in copper, TiN and AuAl₂, and in an earlier test by 38 in VN."}, "notes": ["The spectrum is that of independent particles, without local fields or spin–orbit coupling. The free electrons' damping isn't calculated, but taken as 0.1 eV. The transitions between bands are smeared by 0.1 eV, and their lifetimes, which would smooth peaks and dips, are left out.", "A reflectance is a flat surface's at normal incidence, and the colour is that of its mirror reflection in daylight. They and ε are means over polarisations. The film is free-standing and has that mean ε, and the sunlight is AM1.5G. The sphere is far smaller than the wavelength, and a value for a range is a mean over photon energy. The dip is the lowest clear local minimum from 390 to 750 nm, and its place is only rough.", "r²SCAN puts the filled d bands of Au too high, so any transitions from them begin too low, in a true metal by some tenths of an eV.", "The lowest plasmon is taken as the first energy at which ε₁ rises through zero with an ε₂ under 2, or under 5 if that zero is sharp. The strongest peak of energy loss can lie far higher. Over 8 eV ε₁ often grazes zero, so the plasmon can be many eV wide, and another zero could have counted. Its energy hasn't been tested against measurement."], "structure": {"cell": {"a": 6.521, "c": 3.686}, "sites": [["Ni", "4g", 0.1282, 0.6282, 0], ["Au", "4h", 0.3353, 0.8353, 0.5], ["In", "2a", 0, 0, 0]], "relaxed_in": "r²SCAN", "starting_structure": "a calculated one from the Alexandria database"}, "values": {"unscreened_plasma_energy_of_free_electrons_eV": 3.99, "least_unscreened_plasma_energy_over_polarisations_eV": 3.81, "polarisation_of_plasmon_and_onset": "along c", "lowest_plasmon_eV": 10.86, "interband_onset_eV": null, "reflectance_percent": {"450 nm": 52, "550 nm": 52, "633 nm": 56, "650 nm": 57}, "permittivity_at_633_nm": {"ε1": -3.0, "ε2": 20}, "dip_in_reflectance": {"wavelength_nm": 480, "reflectance_percent": 50}, "interband_ε2": {"0.5 eV": 58, "0.75 eV": 47, "1 eV": 30, "1.25 eV": 29, "1.5 eV": 31, "2 eV": 20, "3 eV": 17, "5 eV": 6.9}, "plasmonic_quality_−ε1/ε2_at_633_nm": 0.15, "colour_CIELAB": {"L*": 78, "a*": 3, "b*": 1, "C*": 3}, "sunlight_absorbed_by_an_opaque_piece_percent": 41, "daylight_through_a_10_nm_film_percent": 25, "width_of_hyperbolic_range_eV": 0.0, "absorption_of_a_small_sphere_in_water_um2_per_um3": {"400 to 700 nm": 14, "700 to 1350 nm": 4.8}, "mean_interband_ε2_from_800_to_2500_nm": 38}, "ground_state": {"method": "r²SCAN", "program": "dft", "energy_above_hull_meV_per_atom": 113, "magnetic_order": "none"}, "notes_on_the_results": {"notes": ["The free electrons' plasma energy is 3.99 eV (3.8 across c and 4.3 along c). The plasmon is given for light polarised along c, where the crystal conducts best. That polarisation's ε₁ first rises through zero at 2.01 eV, but with an ε₂ of 14 that is too damped to count as a plasmon. The lowest zero that is sharp, or has little loss, is the plasmon at 10.86 eV.", "For light polarised along c, the ε₂ of the transitions between bands is already over 1 at 0.3 eV, the lowest energy that is looked at, so no onset is given. A clear window, in which it stays under 1 just above the plasmon, is looked for only where the plasmon lies under 5 eV.", "At 633 nm, by axis, ε is −4.2 + 24i across c and −0.57 + 14i along c. Depending on the polarisation, it reflects 60% across c and 48% along c, a contrast of 11 points by the unrounded values.", "The absorption of a small sphere of it in water has no strong, clear peak between 0.5 and 5 eV, but rises to 73 μm² per μm³ by 5 eV. The sphere's plasmon needs ε₁ near −3.5 and a small ε₂.", "From 2.02 eV to 2.87 eV, ε₁ is negative for one polarisation and positive for another, and that is the widest of several such stretches. But to count as hyperbolic it has to be larger in size than ε₂ in both, and no such range is 0.05 eV wide. Within that stretch it comes nearest at 2.40 eV, where ε is −3.0 + 18i across c and 4.0 + 13i along c."]}, "run_times": {"this_property": ["r²SCAN single point with independent-particle optics (10 atoms, 384 k-points, 96-point k-mesh for the optics, 157 bands, k·p interpolation between the k-points): 2.5 min on 4 vCPUs (Intel Xeon)."]}}